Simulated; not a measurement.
{"formula": "CoSbAsO6", "space_group": "P-31c", "property": "band gap", "method": {"name": "HSE06, without phonons or spin–orbit coupling, but for the values that name the coupling", "program": "dft", "known_error": "In our tests on 44 magnetic insulators of 3d metals, HSE06 missed the measured gap, mostly an edge of absorption, by 0.7 eV on average, and was usually too wide."}, "notes": ["Excitations within a partly filled d shell can absorb light far below this gap.", "That is with the moments along c, and is only an estimate, since a magnet's band edges may be other states in the two methods.", "The remaining notes are on the crystal's structure and ground state.", "r²SCAN+U can choose the wrong magnetic order, or give one to a crystal that really has none."], "values": {"band_gap_eV": 3.54, "gap_type": "indirect", "valence_top_at": "M", "conduction_bottom_at": "Γ", "least_direct_gap_eV": 3.62, "least_direct_gap_at": "Γ", "band_gap_with_spin_orbit_eV": 3.54, "sizes_of_the_largest_moments_within_atomic_spheres_μB": {"Co": 2.69}}, "structure": {"cell": {"a": 5, "c": 8.946}, "sites": [["Co", "2b", 0, 0, 0], ["Sb", "2c", "1/3", "2/3", 0.25], ["As", "2d", "2/3", "1/3", 0.25], ["O", "12i", 0.0215, 0.3685, 0.6346]], "relaxed_in": "r²SCAN+U (U = 2.3 eV on Co)", "starting_structure": "a calculated one from the Alexandria database"}, "ground_state": {"method": "r²SCAN+U", "program": "dft", "energy_above_hull_meV_per_atom": 55, "band_gap_eV": 2.68, "band_gap_with_spin_orbit_eV": 2.68, "magnetic_order": "antiferromagnetic"}, "notes_on_the_results": {"notes": ["Spin–orbit coupling doesn't change the gap in r²SCAN+U on this structure, and so is taken not to change HSE06's."]}, "run_times": {"this_property": ["HSE06 single point with band energies (18 atoms, 48 k-points, bands at 2 k-points, spin-polarised): 57 s on 16 vCPUs (AMD EPYC)."]}}